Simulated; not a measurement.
{"formula": "LiPdRhF6", "space_group": "P-31c", "property": "band gap", "method": {"name": "HSE06, without phonons or spin–orbit coupling", "program": "dft", "known_error": "In our one test on a magnet of a 4d or 5d metal HSE06's gap was about 2 eV wider than the measured one, and in 44 magnetic insulators of 3d metals it missed by 0.7 eV on average."}, "notes": ["Excitations within a partly filled d shell can absorb light far below this gap.", "The remaining notes are on the crystal's structure and ground state.", "r²SCAN can choose the wrong magnetic order, or give one to a crystal that really has none."], "structure": {"cell": {"a": 5.126, "c": 9.314}, "sites": [["Li", "2c", "1/3", "2/3", 0.25], ["Pd", "2b", 0, 0, 0], ["Rh", "2d", "2/3", "1/3", 0.25], ["F", "12i", 0.0025, 0.3509, 0.6339]], "relaxed_in": "r²SCAN", "starting_structure": "a calculated one from the Alexandria database"}, "values": {"band_gap_eV": 3.39, "gap_type": "indirect, but nearly direct", "valence_top_at": "A", "conduction_bottom_at": "M", "least_direct_gap_eV": 3.4, "least_direct_gap_at": "L"}, "ground_state": {"method": "r²SCAN", "program": "dft", "energy_above_hull_meV_per_atom": 0, "band_gap_eV": 1.61, "magnetic_order": "antiferromagnetic"}, "run_times": {"this_property": ["HSE06 single point with band energies (18 atoms, 48 k-points, bands at 4 k-points, spin-polarised): 50 s on 16 vCPUs (AMD EPYC)."]}}